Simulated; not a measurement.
{"formula": "CH3O4PZn", "space_group": "R-3", "property": "effective masses", "method": {"name": "r²SCAN+rVV10 without spin–orbit coupling or phonons, as the bare bands' conductivity masses, averaged over each edge's carriers at 300 K", "program": "The DFT code and BoltzTraP2 26.3.1", "known_error": "We have no test on bands as narrow as its holes', whose masses depend strongly on the functional, and whose real carriers often hop as small polarons, while in our tests the electrons' masses of 12 semiconductors were 8% off HSE06's."}, "notes": ["A carrier's mass is the harmonic mean over directions.", "The distance to the next band is the least at one k-point, among the states within 0.1 eV of the edge.", "Coordinates of k are in the reciprocal axes of the conventional cell.", "The remaining notes are on the crystal's structure and ground state.", "The gap in r²SCAN+rVV10 is typically 20 to 30% too narrow, by our tests."], "values": {"electron_mass_mₑ": 1.1, "electron_masses_by_direction_mₑ": {"in the ab plane": 1.0, "along c": 1.2}, "electron_density_of_states_mass_mₑ": 1.1, "effective_density_of_conduction_states_at_300_K_per_cm3": 2.8e+19, "conduction_bottom_at": "Γ", "distance_to_the_next_conduction_band_eV": 0.96, "hole_mass_mₑ": 6.8, "hole_masses_by_direction_mₑ": {"in the ab plane": 9.1, "along c": 4.5}, "hole_density_of_states_mass_mₑ": 11, "effective_density_of_valence_states_at_300_K_per_cm3": 8.9e+20, "valence_top_at": "near k = (0.08, 0.92, 0.1)", "distance_to_the_next_valence_band_eV": 0.0}, "structure": {"cell": {"a": 15.887, "c": 7.664}, "sites": [["Zn", "18f", 0.011, 0.2726, 0.2123], ["H", "18f", 0.014, 0.8681, 0.2256], ["H", "18f", 0.0412, 0.9369, 0.6486], ["H", "18f", 0.1077, 0.8823, 0.9487], ["C", "18f", 0.0601, 0.1599, 0.727], ["P", "18f", 0.0658, 0.4949, 0.2576], ["O", "18f", 0.0017, 0.4625, 0.7077], ["O", "18f", 0.0155, 0.3897, 0.3266], ["O", "18f", 0.055, 0.8742, 0.8705], ["O", "18f", 0.072, 0.2358, 0.4031]], "relaxed_in": "r²SCAN+rVV10", "starting_structure": "a measured one from the Crystallography Open Database"}, "ground_state": {"method": "r²SCAN+rVV10", "program": "dft", "energy_above_hull_meV_per_atom": 126, "magnetic_order": "none"}, "run_times": {"this_property": ["r²SCAN+rVV10 single point with band energies, 6 runs (60 atoms, 3×3×3 k-mesh): from 5 s (bands at 1 k-point) to 70 s (bands at 320 k-points) on 16 vCPUs (AMD EPYC), summing to 3.6 min.", "BoltzTraP2, band interpolation and Boltzmann transport (60 atoms, 9 bands, 218 irreducible k-points): 4 s on 4 vCPUs (AMD EPYC).", "Together these used 59 vCPU-minutes."]}}